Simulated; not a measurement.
{"material": "amorphous As₂₁Ge₁₇Te₆₂", "family": "infrared chalcogenide glasses", "design": {"base": "Te", "second": "Ge", "second_percent": 17, "third": "As", "third_percent": 21, "fourth": null, "fourth_percent": 0}, "nominal_atomic_percent": {"As": 21.0, "Ge": 17.0, "Te": 62.0}, "method": "A learned potential (a NEP) cooled 6 melts of about 100 atoms (starting temperature 1200 K) at 0.7 K/ps, under 0.3 GPa, and another, PET-MAD, annealed them. r²SCAN+rVV10 then relaxed each glass's atoms and volume at 0 K. The melts were cooled under a load, which was chosen to bring six trial glasses near their measured densities. So fast a quench leaves more disorder than a real glass has, and the composition may really crystallise or unmix. VASP then calculated the cells in r²SCAN+rVV10 at one k-point, without spin. A cell counts as relaxed if no force is over 0.15 eV/Å. A learned potential proposes how the ions follow a strain or a field, and directions in which it slides are pinned. That can leave one cell's modulus a fifth too high. The moduli are Voigt's averages, an upper bound. Neighbours are counted within 0.4 Å of the sum of their covalent radii but not across four-membered rings, and their means are over the atoms. The mean bond length averages each kind of bond's median. The formation energy is from the elements' crystals and molecules, whose runs had their own cutoff and k-meshes, with no correction. The electrons' responses are plain r²SCAN's. The spectrum is of independent electrons on a finer mesh, with the empty bands raised by HSE06's shift. Tauc's line is fitted where α is 100,000 to 400,000 per cm. The index is at 1550 nm, from that spectrum alone. The index leaves out the defects' absorption, below the Tauc gap or under 0.25 eV in r²SCAN. A nearly gapless cell's index can be a fifth from the others'.", "check_against_measurements": {"summary": "Against measurements on chalcogenide films and glasses, this method's mean error, and its root-mean-square error in a change, were: density 3% low and 4% (32 cases, and 1 with no value); Young's modulus 14% low and 20% (32 cases); index 7% high and 11% (18 cases); dielectric constant κ 4% high and 24% (8 cases, and 2 with no value); Tauc gap 22% low and 29% (27 cases). Over amorphous materials of all sorts, they were 1% high and 2% for 50 bond lengths, and 1% high and 13% for 53 coordination numbers. Between like materials the Tauc gap did no better than predicting no change. There were too few cases to judge dielectric constant κ. No formation energy or thermal conductivity was compared.", "properties": {"density": {"bar": "met", "least_change_taken_as_resolved": "10%"}, "Young's modulus": {"bar": "missed, with an error in a change of 20%, against a bar of 13% and 44% for predicting no change", "least_change_taken_as_resolved": "22%"}, "refractive index": {"bar": "missed, with an error in a change of 11%, against a bar of 3.5% and 22% for predicting no change", "least_change_taken_as_resolved": "13%"}, "mean bond length": {"bar": "missed, with an error in a change of 2.7% among films, against a bar of 2% and 22% for predicting no change", "least_change_taken_as_resolved": "4%"}, "mean coordination number": {"bar": "missed, with an error in a change of 13% (15% among films), against a bar of 10% and 69% for predicting no change", "least_change_taken_as_resolved": "17%"}}, "failed": {"Tauc gap, between like materials": "an error in a change of 29%, against a bar of 9% and 24% for predicting no change"}}, "remarks": ["Tauc's line is fitted to the cells' mean r²SCAN spectrum of independent electrons, raised by that much, where α is 100,000 to 400,000 cm⁻¹."], "caution": "Some of these results are doubtful; see the notes after them.", "density_g_per_cm3": {"mean": 5.326, "standard_error": 0.027, "cells": 6}, "youngs_modulus_gpa": {"mean": 19.641, "standard_error": 1.102, "cells": 6}, "refractive_index": {"mean": 4.319, "standard_error": 0.114, "cells": 4}, "static_dielectric_constant": {"mean": 22.744, "standard_error": 2.594, "cells": 3}, "tauc_gap_ev": {"mean": 0.639, "standard_error": 0.037, "cells": 4}, "mean_coordination": {"mean": 2.607, "standard_error": 0.02, "cells": 6}, "mean_bond_length_angstrom": {"mean": 2.648, "standard_error": 0.008, "cells": 6}, "formation_energy_ev_per_atom": {"mean": 0.081, "standard_error": 0.002, "cells": 6}, "reuss_lower_bound_on_youngs_modulus_gpa": 18.123, "neighbours": {"As": {"As": {"number": 0.73, "median_distance_angstrom": 2.509}, "Ge": {"number": 0.444, "median_distance_angstrom": 2.489}, "Te": {"number": 1.833, "median_distance_angstrom": 2.648}}, "Ge": {"As": {"number": 0.549, "median_distance_angstrom": 2.489}, "Ge": {"number": 0.059, "median_distance_angstrom": 2.469}, "Te": {"number": 3.176, "median_distance_angstrom": 2.634}}, "Te": {"As": {"number": 0.621, "median_distance_angstrom": 2.648}, "Ge": {"number": 0.871, "median_distance_angstrom": 2.634}, "Te": {"number": 0.656, "median_distance_angstrom": 2.82}}}, "spectrum": {"note": "Near and below the gap it includes the defect states that so fast a quench leaves.", "photon_energy_ev": [0.1, 0.6, 1.1, 1.6, 2.1, 2.6, 3.1, 3.6], "epsilon_2": [0.0, 1.46, 6.576, 10.946, 14.256, 14.952, 14.343, 13.066]}, "notes_on_the_results": {"remarks": ["Cell 2 gave no response to a field. The electrons didn't reach self-consistency.", "Cell 1's response to a field is kept, but is doubtful. Its gap in r²SCAN is under 0.25 eV on the spectrum's finer mesh, and defect levels often inflate such a cell's ε∞, which here is 14.3.", "Where a cell's gap on that mesh is over 0.25 eV, ε∞ is 16.1, 13.6.", "HSE06's highest filled and lowest empty levels at Γ, which may be a defect's, lie 0.58, 0.56, 0.80, 0.84 eV apart in the cells. It puts the six levels on each side of the gap 0.33 eV further apart, on average, than r²SCAN does.", "The cells' own indices are 4.240, 4.532, 4.493, 4.034, and those cells' mean density is 5.323 g/cm³.", "These cells' mean spectrum absorbs at the index's wavelength (α is about 30,000 cm⁻¹), so that figure is the real part."]}, "run_times": ["melt and quench on a learned NEP in LAMMPS, and an anneal on PET-MAD-S 1.6, 6 runs (98 to 102 atoms): 2,488 to 2,569 s each on 4 vCPUs (AMD EPYC).", "r²SCAN+rVV10 relaxation in VASP, 6 runs (98 to 102 atoms): 1,116 to 2,278 s each on 16 vCPUs (AMD EPYC, Intel Xeon).", "r²SCAN response to a field in VASP, 3 runs (98 to 102 atoms): 2,344 to 4,785 s each on 16 vCPUs (AMD EPYC, Intel Xeon).", "r²SCAN+rVV10 force constants in VASP, 3 runs (98 to 102 atoms): 533 to 897 s each on 16 vCPUs (AMD EPYC).", "r²SCAN+rVV10 elastic constants in VASP, 6 runs (98 to 102 atoms): 894 to 1,615 s each on 16 vCPUs (AMD EPYC, Intel Xeon).", "HSE06 levels in VASP, 4 runs (98 to 102 atoms): 216 to 354 s each on 16 vCPUs (AMD EPYC, Intel Xeon).", "r²SCAN optical spectrum in VASP, 4 runs (98 to 102 atoms): 773 to 883 s each on 16 vCPUs (AMD EPYC, Intel Xeon).", "r²SCAN response to a field in VASP, with no result: 6,803 s on 16 vCPUs (Intel Xeon)."]}